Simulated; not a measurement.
{"formula": "PaCo2SiC", "space_group": "Cmcm", "property": "orbital make-up of the electronic states", "method": {"name": "r²SCAN, with Löwdin's projections of the states", "program": "our DFT code", "known_error": "In our tests on 61 crystals, our DFT code and VASP agreed within 0.05 eV on a centre and 1 point on a share nine times in ten, but another choice of orbitals often changes a share by 10 to 60% of itself, and typically moves a centre by 0.1 eV, or by 0.3 for an early metal's d and 0.7 for a metal's p."}, "notes": ["Our DFT code projects the states on free atoms' orbitals, made orthogonal by Löwdin's method, and our own script averages over energy, so counts and shares are approximate.", "A shell's centre is the mean energy of the middle 80% of its filled states, over all its element's atoms, and its marks are the means around their 10% and 90% points. Its count includes its share of the bonds, so a formally empty shell has one too.", "Energies are from the Fermi level, and states are counted down to −12 eV, or −17 for Pa 6d, Si 3p and C 2p. A shell may have gaps between its marks, so its centre is a mean and needn't be a level. Weight in a distant band can pull a mark far out, and the centre too.", "In reality the 5f states of Pa are much changed by spin–orbit coupling and by correlation, which are left out, so their figures are only a rough guide.", "Densities of states are of both spins, and are converged to about 5%, except beside narrow peaks and in dips. Those at the Fermi level are averaged over about 0.1 eV, so beside a steep edge they take in its tail.", "The rest of the states lies in shells that aren't named, such as most elements' outer s, or in no orbital, as between the atoms. Most metals' empty p shells aren't projected on, so their neighbours' counts and shares take in part of that weight.", "The d shell of Pa is wide enough to take in part of the neighbours' states, so its weight in the filled states and at the Fermi level can be too high.", "The remaining notes are on the crystal's structure and ground state.", "Few compounds of Pa have been made, so a missing competing phase is likelier than usual.", "r²SCAN puts the magnetic metals Cr, Fe and Co too low in energy beside many of their compounds, so one that has been made can seem unstable, most of all where that element is among its competing phases.", "A non-collinear magnetic order, of which none was calculated, may be lower.", "DFT can miss strong correlation in the 5f bands of protactinium, so the real states at the Fermi level may be quite different.", "r²SCAN can give a metal moments that are too large, or that the real one lacks, and can choose the wrong order."], "caution": "The crystal's structure or ground state is in some doubt; see the notes after the results.", "values": {"filled_shells": {"Pa 6d": {"electrons_per_atom": 3.1, "centre_eV": null, "lower_mark_eV": null, "upper_mark_eV": -0.8}, "Pa 5f": {"electrons_per_atom": 1.7, "centre_eV": -1.49, "lower_mark_eV": -5.1, "upper_mark_eV": -0.1}, "Co 3d": {"electrons_per_atom": 7.8, "centre_eV": -2.24, "lower_mark_eV": -4.4, "upper_mark_eV": -0.6}, "Si 3p": {"electrons_per_atom": 2.8, "centre_eV": -3.72, "lower_mark_eV": -5.7, "upper_mark_eV": -1.4}, "C 2p": {"electrons_per_atom": 3.1, "centre_eV": -3.76, "lower_mark_eV": -5.5, "upper_mark_eV": -1.1}}, "states_at_the_fermi_level_per_eV_per_atom": 0.61, "mean_states_per_eV_per_atom_in_ranges_from_the_fermi_level": {"−1.5 to 0 eV": 1.01, "−0.3 to 0 eV": 0.92, "0 to 0.3 eV": 0.65, "0 to 1.5 eV": 1.18}, "shares_at_the_fermi_level_percent": {"Co 3d": 44, "Pa 5f": 30, "Pa 6d": 10, "C 2p": 7, "Si 3p": 6, "the rest": 4}, "states_at_the_fermi_level_per_eV_per_atom_of_its_element": {"Pa 6d": 0.3, "Pa 5f": 0.9, "Co 3d": 0.66, "Si 3p": 0.18, "C 2p": 0.21}}, "structure": {"cell": {"a": 3.656, "b": 10.752, "c": 6.668}, "sites": [["Pa", "4c", 0, 0.4462, 0.25], ["Co", "8f", 0, 0.1676, 0.0534], ["Si", "4c", 0, 0.7237, 0.25], ["C", "4a", 0, 0, 0]], "relaxed_in": "r²SCAN", "starting_structure": "a calculated one from the Alexandria database"}, "ground_state": {"method": "r²SCAN", "program": "our DFT code", "energy_above_hull_meV_per_atom": 31, "magnetic_order": "antiferromagnetic", "kind_of_order_is_decided_in_this_method": false}, "notes_on_the_results": {"notes": ["Part of Pa 6d lies far down, among the s bands, which pull its lower mark down to −10.1 eV, and can pull its centre too, which comes out at −3.99 eV, so neither is given as a value.", "Within 1.5 eV of the Fermi level the density of states, per eV and atom and averaged over about 0.1 eV, is highest (2.34) at the upper end of that range. Within 1.5 eV of the Fermi level it is lowest (0.58) at +0.05 eV.", "The remaining notes are on the crystal's structure and ground state.", "The magnetic order is undecided, since the lowest states are too close to rank with confidence."]}, "run_times": {"this_property": ["Our DFT code, r²SCAN single point with density of states (20 atoms, 210 k-points, 1,200-point k-mesh for the density of states, spin-polarised): 3.6 min on 16 vCPUs (Intel Xeon)."]}}